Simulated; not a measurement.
{"formula": "MgPtO3", "space_group": "R3c", "property": "phonon spectrum", "method": {"name": "harmonic phonons by finite displacements in r²SCAN", "program": "The DFT code for the forces and phonopy 4.13 for the interpolation, with our own scripts for the force constants and sums", "known_error": "In our tests of r²SCAN on insulators without moments, the highest optical frequency at Γ, without any longitudinal shift, was typically 1.3% from the measured one (91 crystals) and the entropy at 298 K 1.2% (62), with nine in ten within about 6 and 4%, but one soft polar mode was 30% too low."}, "notes": ["The force constants are from frozen waves at 4 distinct wavevectors, on a superlattice that is at least 10 Å across.", "The LO–TO splitting is from Born charges and ε∞ found by perturbation theory with r²SCAN.", "The optical frequencies at Γ are without the shift of the longitudinal modes.", "The sums over the modes are given whether or not the crystal survives to each temperature, and leave out anharmonicity and thermal expansion.", "An instability between the calculated wavevectors could be missed, as could a weak one to a uniform strain.", "The Debye temperature is that of a Debye spectrum with the same mean frequency, and can lie far from the usual one, which rests on the sound waves.", "The dispersion's lines are in the reciprocal axes of the conventional cell, and run from Γ up to the wave that doubles the primitive cell. A point with * is interpolated, which is least sure for the lowest branches, and can make a real mode imaginary. At ζ = 0 the longitudinal modes have their shift for that direction.", "Wavevectors q are in the reciprocal axes of the conventional cell.", "The values leave out spin–orbit coupling.", "The remaining notes are on the crystal's structure and ground state.", "In our tests on compounds of Rh, Ir, Pd, Pt or Au with oxygen or a halogen, the gap in r²SCAN was typically 30 to 50% narrower than HSE06's, which may itself be too wide."], "values": {"has_imaginary_modes": false, "highest_frequency_cm-1": 679, "optical_frequencies_at_gamma_cm-1": [196, 213, 213, 274, 287, 287, 334, 334, 360, 370, 370, 381, 399, 399, 441, 515, 524, 524, 575, 575, 584, 585, 614, 614, 632, 644, 644], "highest_longitudinal_frequency_at_gamma_cm-1": 679, "frequencies_at_zone_boundary_cm-1": {"q = (0, 1/2, 1)": [108, 114, 144, 165, 179, 181, 242, 246, 264, 316, 329, 358, 364, 389, 397, 419, 436, 442, 524, 532, 534, 573, 584, 589, 597, 598, 608, 642, 645, 647], "q = (1/2, 0, 1/2)": [128, 128, 139, 139, 163, 163, 294, 294, 307, 307, 320, 320, 364, 364, 407, 407, 432, 432, 526, 526, 549, 549, 571, 571, 624, 624, 637, 637, 650, 650], "q = (0, 0, 3/2)": [135, 135, 135, 135, 160, 160, 290, 290, 312, 312, 312, 312, 397, 397, 397, 397, 427, 427, 546, 546, 546, 546, 548, 548, 637, 637, 637, 637, 643, 643]}, "dispersion_cm-1": {"(ζ, 0, 0)": {"ζ = 0": [0, 0, 0, 196, 213, 213, 274, 287, 292, 334, 334, 360, 370, 371, 381, 399, 402, 441, 515, 524, 533, 575, 584, 585, 585, 614, 632, 642, 644, 679], "ζ = 3/4*": [94, 111, 150, 159, 169, 174, 263, 293, 293, 310, 310, 352, 376, 380, 390, 413, 429, 440, 523, 541, 548, 548, 561, 581, 607, 629, 633, 635, 646, 653], "ζ = 3/2": [108, 114, 144, 165, 179, 181, 242, 246, 264, 316, 329, 358, 364, 389, 397, 419, 436, 442, 524, 532, 534, 573, 584, 589, 597, 598, 608, 642, 645, 647]}, "(ζ, ζ, 0)": {"ζ = 0": [0, 0, 0, 196, 213, 213, 274, 287, 292, 334, 334, 360, 370, 371, 381, 399, 402, 441, 515, 524, 533, 575, 584, 585, 585, 614, 632, 642, 644, 679], "ζ = 1/3*": [115, 129, 145, 150, 164, 171, 252, 264, 298, 309, 330, 345, 367, 370, 400, 422, 428, 438, 522, 528, 551, 562, 574, 580, 604, 614, 624, 634, 649, 651], "ζ = 1/2": [108, 114, 144, 165, 179, 181, 242, 246, 264, 316, 329, 358, 364, 389, 397, 419, 436, 442, 524, 532, 534, 573, 584, 589, 597, 598, 608, 642, 645, 647]}, "(0, 0, ζ)": {"ζ = 0": [0, 0, 0, 196, 213, 213, 277, 287, 287, 334, 334, 360, 370, 370, 392, 399, 399, 441, 522, 524, 524, 575, 575, 584, 614, 614, 632, 644, 644, 663], "ζ = 3/4*": [70, 70, 99, 187, 189, 189, 272, 294, 294, 331, 331, 334, 378, 378, 402, 402, 405, 442, 529, 530, 530, 567, 567, 571, 622, 622, 635, 643, 643, 656], "ζ = 3/2": [135, 135, 135, 135, 160, 160, 290, 290, 312, 312, 312, 312, 397, 397, 397, 397, 427, 427, 546, 546, 546, 546, 548, 548, 637, 637, 637, 637, 643, 643]}}, "density_of_states": {"bin_width_cm-1": 40, "percent_of_modes": [0, 1, 4, 7, 8, 0, 6, 8, 6, 10, 8, 2, 1, 11, 9, 11, 8]}, "mean_frequency_cm-1": 406, "mean_frequency_by_element_cm-1": {"Mg": 347, "Pt": 194, "O": 497}, "debye_temperature_of_the_mean_frequency_K": 779, "widest_gap_cm-1": 66, "branch_groups": [{"branches": 6, "range_cm-1": [0, 213], "kinetic_energy_percent": {"Pt": 81, "O": 12}}, {"branches": 12, "range_cm-1": [242, 443], "kinetic_energy_percent": {"O": 53, "Mg": 40}}, {"branches": 12, "range_cm-1": [509, 679], "kinetic_energy_percent": {"O": 91}}], "zero_point_energy_meV_per_atom": 75.6, "vibrational_free_energy_meV_per_atom": {"50 K": 75, "100 K": 75, "200 K": 68, "298 K": 56, "600 K": -17, "1000 K": -168}, "vibrational_entropy_J_per_K_mol_atoms": {"50 K": 0.6, "100 K": 2.9, "200 K": 9.2, "298 K": 15.5, "600 K": 30.0, "1000 K": 42.0}, "isochoric_heat_capacity_J_per_K_mol_atoms": {"50 K": 1.7, "100 K": 5.5, "200 K": 13.2, "298 K": 17.9, "600 K": 22.8, "1000 K": 24.1}, "isochoric_specific_heat_at_298_K_J_per_g_K": 0.335, "mean_on_site_force_constant_N_per_m": {"Mg": 188, "Pt": 610, "O": 250}, "rms_displacement_along_one_axis_at_298_K_Å": {"Mg": 0.067, "Pt": 0.047, "O": 0.066}, "rms_displacement_along_one_axis_at_0_K_Å": {"Mg": 0.048, "Pt": 0.024, "O": 0.05}, "rms_displacement_by_axis_at_298_K_Å": {"Mg": {"c": 0.07, "perpendicular to c": 0.066}, "Pt": {"c": 0.047, "perpendicular to c": 0.047}, "O": {"c": 0.069, "perpendicular to c": 0.064}}}, "structure": {"cell": {"a": 5.149, "c": 13.722}, "sites": [["Mg", "6a", 0, 0, 0], ["Pt", "6a", 0, 0, 0.2027], ["O", "18b", 0.0348, 0.3631, 0.273]], "relaxed_in": "r²SCAN", "starting_structure": "a calculated one from the Open Quantum Materials Database"}, "ground_state": {"method": "r²SCAN", "program": "dft", "energy_above_hull_meV_per_atom": 21, "magnetic_order": "none"}, "notes_on_the_results": {"notes": ["The zone's boundary is listed only where a wave doubles the cell. The softest mode there has 79% of its kinetic energy on Pt and 15% on O."]}, "run_times": {"this_property": ["r²SCAN single point, 11 runs (10 atoms, 6×6×6 k-mesh): 9 to 19 s each on 4 vCPUs (AMD EPYC), summing to 3.2 min.", "r²SCAN single point, 35 runs (20 atoms, 108 k-points): 10 to 17 s each on 16 vCPUs (AMD EPYC), summing to 7.9 min.", "r²SCAN DFPT permittivity and Born charges with their ground state (10 atoms, 162 k-points, further k-points of its own for the field's response): 15 s on 16 vCPUs (AMD EPYC).", "phonopy, phonon spectrum and thermal properties from given force constants (10 atoms): 3 s on 4 vCPUs (AMD EPYC).", "phonopy, phonon density of states from given force constants (10 atoms): 2 s on 4 vCPUs (AMD EPYC).", "phonopy, phonon dispersion from given force constants (10 atoms): 2 s on 4 vCPUs (AMD EPYC).", "Together these used 2.4 vCPU-hours."]}}